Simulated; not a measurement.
{"formula": "Sn6NbOF15", "space_group": "Cc", "property": "Mössbauer parameters", "of": {"nucleus": "119Sn"}, "method": {"name": "r²SCAN", "program": "dft", "known_error": "In our tests its isomer shifts missed 27 measured ones by 0.12 mm/s on average, and its splittings were typically a quarter off, and too large for tin(II)."}, "notes": ["The parameters are for atoms at rest. Velocities are for the γ ray of 23.87 keV. The splitting has the sign of eQVzz, for the excited level's tabulated quadrupole moment Q of −132 mb (Stone, IAEA, INDC(NDS)-0833, 2021). A site's number counts its element's sites in the structure's order.", "The isomer shift is against CaSnO₃ or SnO₂, from the density at the nucleus by a straight line that is fitted to the measured shifts of 27 sites. How well it ranks similar crystals hasn't been tested.", "Spin–orbit coupling is left out, which can move the gradients at and beside Sn. In our tests it moved some heavy elements' by next to nothing, and Bi's in Bi₂Se₃ by over half.", "The remaining notes are on the crystal's structure and ground state.", "In a wide-gap oxide of Ti, V, Nb, Ta, Mo or W, the gap in r²SCAN is typically 0 to 15% below the measured edge of absorption, by our tests."], "structure": {"cell": {"a": 18.795, "b": 7.967, "c": 10.868, "beta": 91.12}, "sites": [["Sn", "4a", 0, 0.0778, 0], ["Sn", "4a", 0.0581, 0.4108, 0.3463], ["Sn", "4a", 0.1311, 0.1836, 0.7263], ["Sn", "4a", 0.2818, 0.1812, 0.4031], ["Sn", "4a", 0.3546, 0.4113, 0.7801], ["Sn", "4a", 0.4128, 0.0785, 0.1279], ["Nb", "4a", 0.2019, 0.3295, 0.0522], ["O", "4a", 0.15, 0.3383, 0.9139], ["F", "4a", 0.0415, 0.3489, 0.7579], ["F", "4a", 0.0558, 0.1318, 0.5724], ["F", "4a", 0.0721, 0.0242, 0.8363], ["F", "4a", 0.1474, 0.4978, 0.6356], ["F", "4a", 0.1473, 0.163, 0.1378], ["F", "4a", 0.265, 0.3364, 0.2154], ["F", "4a", 0.2674, 0.1579, 0.0006], ["F", "4a", 0.2704, 0.499, 0.5068], ["F", "4a", 0.34, 0.0224, 0.2929], ["F", "4a", 0.3572, 0.1324, 0.5544], ["F", "4a", 0.3699, 0.3478, 0.3677], ["F", "4a", 0.4235, 0.495, 0.1529], ["F", "4a", 0.4452, 0.3796, 0.9035], ["F", "4a", 0.4666, 0.1217, 0.7246], ["F", "4a", 0.4902, -0.004, 0.9764]], "relaxed_in": "r²SCAN", "starting_structure": "a calculated one from the Materials Project"}, "values": {"sites": {"Sn1": {"isomer_shift_mm_per_s": 3.76, "quadrupole_splitting_mm_per_s": 1.55, "Vzz_1e21_V_per_m2": -18.6, "asymmetry": 0.14, "Vzz_axis": "at 40° to its shortest bond (to F)"}, "Sn2": {"isomer_shift_mm_per_s": 3.57, "quadrupole_splitting_mm_per_s": 1.92, "Vzz_1e21_V_per_m2": -22.8, "asymmetry": 0.33, "Vzz_axis": "at 42° to its shortest bond (to F)"}, "Sn3": {"isomer_shift_mm_per_s": 3.48, "quadrupole_splitting_mm_per_s": 1.72, "Vzz_1e21_V_per_m2": -20.6, "asymmetry": 0.21, "Vzz_axis": "at 41° to its shortest bond (to F)"}, "Sn4": {"isomer_shift_mm_per_s": 3.48, "quadrupole_splitting_mm_per_s": 1.87, "Vzz_1e21_V_per_m2": -22.4, "asymmetry": 0.19, "Vzz_axis": "at 40° to its shortest bond (to F)"}, "Sn5": {"isomer_shift_mm_per_s": 3.56, "quadrupole_splitting_mm_per_s": 2.04, "Vzz_1e21_V_per_m2": -24.1, "asymmetry": 0.35, "Vzz_axis": "at 40° to its shortest bond (to F)"}, "Sn6": {"isomer_shift_mm_per_s": 3.82, "quadrupole_splitting_mm_per_s": 1.5, "Vzz_1e21_V_per_m2": -18.1, "asymmetry": 0.13, "Vzz_axis": "at 41° to its shortest bond (to F)"}}, "mean_isomer_shift_mm_per_s": 3.61}, "ground_state": {"method": "r²SCAN", "program": "dft", "energy_above_hull_meV_per_atom": 0, "magnetic_order": "none"}, "notes_on_the_results": {"notes": ["By Löwdin's projections, Sn2's valence shell holds 1.79 s and 1.07 p electrons, of which the p orbital along the axis of Vzz holds 0.50 electrons, and the two across it 0.28 each on average; Sn4's valence shell holds 1.77 s and 1.11 p electrons, of which the p orbital along the axis of Vzz holds 0.52 electrons, and the two across it 0.29 each on average; Sn5's valence shell holds 1.79 s and 1.07 p electrons, of which the p orbital along the axis of Vzz holds 0.51 electrons, and the two across it 0.28 each on average. These counts move charge from anions to cations, so they compare only between sites with like neighbours, and to about 0.03 electron. In our tests such counts followed large changes of a gradient, but not always those of about 10%. In a few test crystals an s electron was worth about +3.6 mm/s of shift, and a p electron −0.4."]}, "run_times": {"this_property": ["r²SCAN single point with electric field gradients (46 atoms, 50 k-points): 41 s on 16 vCPUs (AMD EPYC).", "r²SCAN single point (46 atoms, 50 k-points): 69 s on 16 vCPUs (AMD EPYC).", "Together these used 29 vCPU-minutes."]}}